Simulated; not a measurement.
{"formula": "GaAl3P4", "space_group": "P-43m", "property": "a dopant's or impurity's charge states, levels and formation energy", "of": {"defect": "Rh on Ga's site"}, "series": ["Guests on Ga's site in GaAl3P4 (P-43m)", "Rh on Ga's site in different crystals"], "results": {"r²SCAN": {"method": {"name": "r²SCAN supercell at one k-point, searched from several starting structures in PBEsol, corrected for its size, and set against HSE06's band edges, with the energies of the states that are stable or nearly so from a larger supercell of 96 atoms", "program": "VASP 6.6.1 for the supercells and the alignment of the band edges, and our DFT code for the host's permittivities, gap in HSE06 and competing phases, with our own scripts for the search, the relaxations and the size correction", "known_error": "As it's run here, against 33 measured levels of 4d and 5d metals on a site (21 in Si or Ge), this method was 0.18 eV off on average, or 14% of the gap (35% at worst), and mostly too high, where guessing mid-gap is 26% off. Any that it didn't find in the gap (5) count as at its edge. That passed our mark. The tests of the method as it's run here weren't blind: the calculation, and our rules for which values count, were refined after results on those cases had been seen, though nothing was fitted to them. Formation energies were checked only for 8 interstitial 3d metals in Si, and were 0.43 eV (16%) from measured ones on average, and mostly too low.", "formation_energies": "They are VASP's, all lowered by 0.01 eV, which is our DFT code's difference from it on single points at a charge of 0, each with its own elements. That is because VASP's PAW files here are lighter."}, "values": {"host_band_gap_in_HSE06_eV": 2.31, "stable_charges": [2, 1, 0, -1], "transition_levels": [{"charges": "+2/+1", "above_valence_band_eV": 0.27, "below_conduction_band_eV": 2.04}, {"charges": "+1/0", "above_valence_band_eV": 0.88, "below_conduction_band_eV": 1.42}, {"charges": "0/-1", "above_valence_band_eV": 1.3, "below_conduction_band_eV": 1.01}], "formation_energy_with_fermi_level_at_valence_band_top_eV": {"+2": 1.66, "+1": 1.93, "0": 2.81, "-1": 4.11, "-2": 6.46, "-3": 9.46}, "formation_energy_with_fermi_level_in_mid_gap_eV": 2.81, "growth_for_these_energies": {"favours_the_defect": "most", "chemical_potentials_from_elements_at_0_K_eV": {"Rh": -1.3, "Ga": -0.59}, "in_equilibrium_with": ["solid GaP from the Materials Project", "solid AlP from the Materials Project", "solid RhP₂ from the Materials Project", "solid RhAl from the Materials Project"]}, "unpaired_electrons": {"+2": 0, "+1": 1, "0": null, "-1": 3}}, "bader_charges": {"method": "Bader's partition of r²SCAN's density in our DFT code, on VASP's structures and spins, in units of e. They are usually much smaller than formal charges.", "by_the_cell's_charge": {"+2": {"guest": 0.03, "atom_that_it_replaces": 0.93, "nearest_neighbours": [{"element": "P", "count": 4, "mean_charge": -1.37, "in_the_perfect_crystal": -1.89}]}, "+1": {"guest": 0.05, "atom_that_it_replaces": 0.93, "nearest_neighbours": [{"element": "P", "count": 4, "mean_charge": -1.52, "in_the_perfect_crystal": -1.89}]}, "0": {"guest": 0.06, "atom_that_it_replaces": 0.93, "nearest_neighbours": [{"element": "P", "count": 4, "mean_charge": -1.66, "in_the_perfect_crystal": -1.89}]}, "−1": {"guest": 0.07, "atom_that_it_replaces": 0.93, "nearest_neighbours": [{"element": "P", "count": 4, "mean_charge": -1.81, "in_the_perfect_crystal": -1.89}]}}}, "second_code": {"method": "Our DFT code repeated the stable states in r²SCAN as single points on VASP's structures and spins, with its own PAW files and its own energies of the elements. It then searched each for a lower electronic state, with the spin free and the atoms held. The structures, the band edges, any change in a larger supercell and any hydrogen-like estimate are taken from the first calculation, so those aren't checked.", "levels_above_valence_band": {"(+2/+1)": {"VASP_eV": 0.27, "dft_eV": 0.27, "difference_as_percent_of_the_gap": 0.3}, "(+1/0)": {"VASP_eV": 0.88, "dft_eV": 0.88, "difference_as_percent_of_the_gap": -0.1}, "(0/−1)": {"VASP_eV": 1.3, "dft_eV": 1.29, "difference_as_percent_of_the_gap": -0.4}}, "formation_energy_from_the_elements_in_mid_gap": {"VASP_eV": 2.12, "dft_eV": 2.11, "difference_as_percent": -0.4}, "search_by_charge": {"+2": "It found no state more than 0.05 eV lower.", "+1": "It found no state more than 0.05 eV lower.", "0": "It found no state more than 0.05 eV lower.", "−1": "It found no state more than 0.05 eV lower."}}, "g0w0": {"method": "Our DFT code ran G₀W₀ from r²SCAN, without spin–orbit coupling, on the host's own cell, with a k-mesh of 3×3×3, and on the defect's closed shells, with the supercell's 48 sites and one k-point. A closed shell's quasiparticle gives the level with the atoms held, and our own code corrects that for the cell's size, taking its charge as a point. VASP's energy of the relaxation that follows is added where an electron leaves, and subtracted where one arrives. A level that takes several electrons at once is the mean of its steps. These levels weren't converged in the cell's size or checked against measurements, and a d or f level can depend strongly on the functional from which G₀W₀ starts.", "host's_gap_eV": 2.62, "levels": {"(+2/+1)": {"r²SCAN's_level_as_percent_of_HSE06's_gap": 12, "G₀W₀'s_level_above_its_valence_band_eV": 0.29, "as_percent_of_its_gap": 11, "steps": [{"from_charge": 2, "to_charge": 1, "G₀W₀'s_level_with_the_atoms_held_eV": 0.39, "r²SCAN's_relaxation_energy_eV": 0.21, "change_in_a_larger_supercell_eV": 0.11}]}}}}, "HSE06": {"method": {"name": "HSE06 supercell at one k-point, with the atoms relaxed from where r²SCAN left them after a search in PBEsol, and corrected for its size, with r²SCAN's changes of energy in a larger supercell of 96 atoms", "program": "Our DFT code, after the semilocal runs in VASP 6.6.1, with our own scripts for the search, the relaxations and the size correction", "known_error": "As it's run here, against 33 measured levels of 4d and 5d metals on a site (21 in Si or Ge), this method was 0.12 eV off on average, or 10% of the gap (32% at worst), and mostly too high, where guessing mid-gap is 26% off. Any that it didn't find in the gap (6) count as at its edge. That passed our mark. The tests of the method as it's run here weren't blind: the calculation, and our rules for which values count, were refined after results on those cases had been seen, though nothing was fitted to them."}, "values": {"host_band_gap_eV": 2.31, "stable_charges": [2, 1, 0, -1, -2], "transition_levels": [{"charges": "+2/+1", "above_valence_band_eV": 0.12, "below_conduction_band_eV": 2.18}, {"charges": "+1/0", "above_valence_band_eV": 0.76, "below_conduction_band_eV": 1.55}, {"charges": "0/-1", "above_valence_band_eV": 1.18, "below_conduction_band_eV": 1.13}, {"charges": "-1/-2", "above_valence_band_eV": 2.3, "below_conduction_band_eV": 0.01}]}}, "DD-RSH-CAM": {"method": {"name": "DD-RSH-CAM supercell at one k-point, with the atoms relaxed from where r²SCAN left them after a search in PBEsol, and corrected for its size, with r²SCAN's changes of energy in a larger supercell of 96 atoms", "program": "Our DFT code, after the semilocal runs in VASP 6.6.1, with our own scripts for the search, the relaxations and the size correction", "known_error": "As it's run here, against 31 measured levels of 4d and 5d metals on a site (21 in Si or Ge), this method was 0.17 eV off on average, or 13% of the gap (32% at worst), and mostly too high, where guessing mid-gap is 25% off. Any that it didn't find in the gap (6) count as at its edge. That passed our mark. It gave no value for 2 more. The tests of the method as it's run here weren't blind: the calculation, and our rules for which values count, were refined after results on those cases had been seen, though nothing was fitted to them."}, "values": {"host_band_gap_eV": 2.46, "stable_charges": [2, 1, 0, -1, -2], "transition_levels": [{"charges": "+2/+1", "above_valence_band_eV": 0.2, "below_conduction_band_eV": 2.27}, {"charges": "+1/0", "above_valence_band_eV": 0.8, "below_conduction_band_eV": 1.67}, {"charges": "0/-1", "above_valence_band_eV": 1.14, "below_conduction_band_eV": 1.32}, {"charges": "-1/-2", "above_valence_band_eV": 2.45, "below_conduction_band_eV": 0.01}], "capture_of_a_carrier": {"charge_before": 0, "captures": "electron", "zero_phonon_line_eV": 1.32, "relaxation_energy_eV": 0.28, "mean_phonon_energy_meV": 37, "huang_rhys_factor": 7.5, "classical_barrier_to_nonradiative_capture_eV": 0.97, "emission_peak_if_radiative_eV": 1.04, "emission_width_at_300_K_eV": 0.31}}}}, "formation_energy_from_the_elements_in_mid_gap": {"about": "The guest comes from its element at 0 K, and any atom that it replaces returns to its own, so no compound limits their chemical potentials. The Fermi level is in the middle of HSE06's gap, and each method has its own lowest charge there. The elements have r²SCAN's structures and magnetic orders in each method, but for weak moments and moves worth under 0.05 eV, and any change that r²SCAN found in a larger supercell is added in each. Unless it's noted otherwise, the r²SCAN and rev-vdW-DF2 values are VASP's, shifted by our DFT code's difference from it on single points in r²SCAN. The HSE06 value comes from the same code and supercells as its levels, with no dispersion forces. The rev-vdW-DF2 value comes from single points in VASP on r²SCAN's structures and spins, at each charge within 0.5 eV of the lowest in r²SCAN. HSE06's and rev-vdW-DF2's formation energies haven't been checked against measurements. HSE06's value rests on elemental Rh, and a hybrid is poorly suited to a metal with partly filled d bands.", "r²SCAN": {"program": "VASP, shifted towards our DFT code", "charge": 0, "energy_eV": 2.11}, "HSE06": {"program": "our DFT code", "charge": 0, "energy_eV": 1.87, "by_charge_with_fermi_level_at_valence_band_top_eV": {"+2": 0.99, "+1": 1.11, "0": 1.87, "−1": 3.05, "−2": 5.34}}, "rev-vdW-DF2": {"program": "VASP, shifted towards our DFT code", "charge": 0, "energy_eV": 2.12}, "agreement": {"on_the_sign": "they agree", "spread_eV": 0.25, "spread_as_percent_of_the_mean_size": 12}}, "explaining_quantities": {"about": "These are for the first supercell, and the charges that came out stable, except those whose energy is only an estimate. Each functional relaxes from the last one's structure, and stops once it's predicted to gain under 8 meV more (16 in r²SCAN, after its first step), so distances may be a few hundredths of an Å off its own minimum, or still the last one's. One k-point can split bonds that should be equal, by as much as 6% for a soft centre in a narrow gap, and so a splitting of that size doesn't show a real distortion. A guest's move off its site may be false too. Orbitals are Kohn–Sham ones at the supercell's one k-point, which misses the band edges, and count from that functional's own valence-band top with no correction for the cell's charge, so they aren't transition levels. The nearest atoms needn't all be bonded.", "host_band_edges_on_r²SCAN's_structure_with_the_mean_potentials_aligned": {"r²SCAN": {"valence_band_top_eV": 0.0, "conduction_band_bottom_eV": 1.94}, "HSE06": {"valence_band_top_eV": -0.29, "conduction_band_bottom_eV": 2.02}}, "host_static_permittivity_in_r²SCAN_principal_values": [10.0, 10.0, 10.0], "r²SCAN": {"moments_and_shares": "within VASP's atomic spheres", "nearest_atoms_of_the_replaced_atom_Å": {"P": [2.37, 2.37, 2.37, 2.37]}, "by_charge": {"+2": {"nearest_atoms_Å": {"P": [2.29, 2.29, 2.29, 2.3]}, "guest_off_its_site_Å": 0.02, "largest_move_of_a_host_atom_Å": 0.09, "the_cell's_moment_μB": 0, "highest_filled_orbital": {"eV": -0.58, "percent_on_the_guest": 8}, "lowest_empty_orbital": {"eV": 0.41, "percent_on_the_guest": 50}}, "+1": {"nearest_atoms_Å": {"P": [2.3, 2.31, 2.32, 2.32]}, "guest_off_its_site_Å": 0.07, "largest_move_of_a_host_atom_Å": 0.12, "the_cell's_moment_μB": 1, "moment_on_the_guest_μB": 0.39, "highest_filled_orbital": {"eV": 0.24, "percent_on_the_guest": 48}, "lowest_empty_orbital": {"eV": 0.74, "percent_on_the_guest": 52}}, "0": {"is_settled": false, "nearest_atoms_Å": {"P": [2.33, 2.33, 2.33, 2.33]}, "guest_off_its_site_Å": 0.0, "largest_move_of_a_host_atom_Å": 0.1, "the_cell's_moment_μB": 2, "moment_on_the_guest_μB": 0.86, "highest_filled_orbital": {"eV": 0.55, "percent_on_the_guest": 50}, "lowest_empty_orbital": {"eV": 0.97, "percent_on_the_guest": 53}}, "-1": {"nearest_atoms_Å": {"P": [2.36, 2.36, 2.36, 2.36]}, "guest_off_its_site_Å": 0.0, "largest_move_of_a_host_atom_Å": 0.03, "the_cell's_moment_μB": 3, "moment_on_the_guest_μB": 1.37, "highest_filled_orbital": {"eV": 0.8, "percent_on_the_guest": 52}, "lowest_empty_orbital": {"eV": 1.61, "percent_on_the_guest": 66}}}}, "HSE06": {"moments_and_shares": "Hirshfeld's and Voronoi's, in our DFT code", "nearest_atoms_of_the_replaced_atom_Å": {"P": [2.37, 2.37, 2.37, 2.37]}, "by_charge": {"+2": {"nearest_atoms_Å": {"P": [2.27, 2.27, 2.28, 2.28]}, "guest_off_its_site_Å": 0.01, "largest_move_of_a_host_atom_Å": 0.11, "the_cell's_moment_μB": 0, "highest_filled_orbital": {"eV": -0.62, "percent_on_the_guest": 2}, "lowest_empty_orbital": {"eV": 0.83, "percent_on_the_guest": 29}}, "+1": {"nearest_atoms_Å": {"P": [2.29, 2.29, 2.3, 2.3]}, "guest_off_its_site_Å": 0.08, "largest_move_of_a_host_atom_Å": 0.14, "the_cell's_moment_μB": 1, "moment_on_the_guest_μB": 0.41, "highest_filled_orbital": {"eV": 0.09, "percent_on_the_guest": 23}, "lowest_empty_orbital": {"eV": 1.19, "percent_on_the_guest": 33}}, "0": {"nearest_atoms_Å": {"P": [2.32, 2.32, 2.32, 2.32]}, "guest_off_its_site_Å": 0.0, "largest_move_of_a_host_atom_Å": 0.11, "the_cell's_moment_μB": 2, "moment_on_the_guest_μB": 0.94, "highest_filled_orbital": {"eV": 0.41, "percent_on_the_guest": 26}, "lowest_empty_orbital": {"eV": 1.44, "percent_on_the_guest": 32}}, "-1": {"no_atom_moved_in_this_functional": true, "nearest_atoms_Å": {"P": [2.36, 2.36, 2.36, 2.36]}, "guest_off_its_site_Å": 0.0, "largest_move_of_a_host_atom_Å": 0.03, "the_cell's_moment_μB": 3, "moment_on_the_guest_μB": 1.52, "highest_filled_orbital": {"eV": 0.67, "percent_on_the_guest": 28}, "lowest_empty_orbital": {"eV": 2.17, "percent_on_the_guest": 39}}, "-2": {"nearest_atoms_Å": {"P": [2.34, 2.34, 2.36, 2.36]}, "guest_off_its_site_Å": 0.16, "largest_move_of_a_host_atom_Å": 0.11, "the_cell's_moment_μB": 2, "moment_on_the_guest_μB": 1.1, "highest_filled_orbital": {"eV": 1.33, "percent_on_the_guest": 38}, "lowest_empty_orbital": {"eV": 2.67, "percent_on_the_guest": 33}}}}, "DD-RSH-CAM": {"moments_and_shares": "Hirshfeld's and Voronoi's, in our DFT code", "nearest_atoms_of_the_replaced_atom_Å": {"P": [2.38, 2.38, 2.38, 2.38]}, "by_charge": {"+2": {"nearest_atoms_Å": {"P": [2.26, 2.26, 2.26, 2.27]}, "guest_off_its_site_Å": 0.01, "largest_move_of_a_host_atom_Å": 0.13, "the_cell's_moment_μB": 0, "highest_filled_orbital": {"eV": -0.62, "percent_on_the_guest": 1}, "lowest_empty_orbital": {"eV": 1.07, "percent_on_the_guest": 28}}, "+1": {"nearest_atoms_Å": {"P": [2.28, 2.28, 2.3, 2.3]}, "guest_off_its_site_Å": 0.08, "largest_move_of_a_host_atom_Å": 0.16, "the_cell's_moment_μB": 1, "moment_on_the_guest_μB": 0.46, "highest_filled_orbital": {"eV": 0.03, "percent_on_the_guest": 20}, "lowest_empty_orbital": {"eV": 1.41, "percent_on_the_guest": 29}}, "0": {"nearest_atoms_Å": {"P": [2.32, 2.32, 2.32, 2.33]}, "guest_off_its_site_Å": 0.0, "largest_move_of_a_host_atom_Å": 0.12, "the_cell's_moment_μB": 2, "moment_on_the_guest_μB": 1.08, "highest_filled_orbital": {"eV": 0.31, "percent_on_the_guest": 21}, "lowest_empty_orbital": {"eV": 1.58, "percent_on_the_guest": 29}}, "-1": {"nearest_atoms_Å": {"P": [2.37, 2.37, 2.37, 2.37]}, "guest_off_its_site_Å": 0.0, "largest_move_of_a_host_atom_Å": 0.03, "the_cell's_moment_μB": 3, "moment_on_the_guest_μB": 1.71, "highest_filled_orbital": {"eV": 0.49, "percent_on_the_guest": 22}, "lowest_empty_orbital": {"eV": 2.51, "percent_on_the_guest": 39}}, "-2": {"nearest_atoms_Å": {"P": [2.35, 2.35, 2.38, 2.38]}, "guest_off_its_site_Å": 0.18, "largest_move_of_a_host_atom_Å": 0.11, "the_cell's_moment_μB": 2, "moment_on_the_guest_μB": 1.26, "highest_filled_orbital": {"eV": 1.26, "percent_on_the_guest": 36}, "lowest_empty_orbital": {"eV": 3.01, "percent_on_the_guest": 19}}}}}, "structure": {"host": {"relaxed_in": "r²SCAN", "relaxed_by": "our DFT code", "cell": {"a": 5.473}, "sites": [["Ga", "1a", 0, 0, 0], ["Al", "3c", 0, 0.5, 0.5], ["P", "4e", 0.2502, 0.2502, 0.2502]], "starting_structure": "an ordered model of a disordered alloy, made by putting other elements into a structure from the Materials Project or the Crystallography Open Database and relaxing it with the learned potential PET-OMat"}, "defect_in_r²SCAN": {"supercell_vectors_Å": [[-5.473, -5.473, 5.473], [-5.473, 5.473, 5.473], [-5.473, 0.0, -10.945]], "the_16_nearest_atoms_from_the_guest_by_charge_Å": {"+2": [["P", 1.33, 1.32, 1.31], ["P", -1.31, 1.32, -1.33], ["P", 1.33, -1.32, -1.33], ["P", -1.33, -1.33, 1.32], ["Al", 0.07, -2.74, 2.73], ["Al", -2.74, -2.74, -0.07], ["Al", -2.74, 0.05, 2.75], ["Al", -0.06, -2.74, -2.75], ["Al", 2.75, -2.74, 0.05], ["Al", -0.04, 2.75, 2.75], ["Al", -2.75, 2.75, 0.04], ["Al", 2.77, -0.06, 2.74], ["Al", -2.75, -0.06, -2.76], ["Al", 0.05, 2.75, -2.77], ["Al", 2.77, 2.75, -0.06], ["Al", 2.75, 0.05, -2.76]], "+1": [["P", 1.33, 1.37, 1.28], ["P", -1.34, 1.38, -1.28], ["P", 1.42, -1.22, -1.36], ["P", -1.42, -1.22, 1.37], ["Al", -0.04, -2.62, -2.71], ["Al", 0.04, -2.62, 2.71], ["Al", -2.76, -2.64, -0.02], ["Al", 2.77, -2.65, 0.02], ["Al", -2.75, 0.04, -2.72], ["Al", 2.76, 0.04, 2.72], ["Al", 0.02, 2.79, -2.71], ["Al", -0.02, 2.79, 2.72], ["Al", 2.76, 2.81, -0.04], ["Al", -2.75, 2.81, 0.05], ["Al", -2.79, 0.11, 2.78], ["Al", 2.79, 0.11, -2.77]], "0, not settled": [["P", 1.38, 1.28, 1.38], ["P", -1.38, 1.28, -1.38], ["P", -1.38, -1.28, 1.38], ["P", 1.38, -1.28, -1.38], ["Al", 0.01, -2.69, 2.72], ["Al", -2.72, -2.69, -0.01], ["Al", 2.73, -2.69, 0.01], ["Al", 0.0, -2.69, -2.73], ["Al", -2.73, 2.69, 0.0], ["Al", 2.73, 2.69, -0.01], ["Al", 0.0, 2.7, 2.73], ["Al", 0.0, 2.69, -2.73], ["Al", 2.77, -0.02, 2.77], ["Al", -2.77, -0.02, -2.77], ["Al", -2.78, 0.01, 2.77], ["Al", 2.78, 0.01, -2.78]], "-1": [["P", 1.36, -1.36, -1.36], ["P", -1.36, -1.36, 1.36], ["P", 1.36, 1.36, 1.36], ["P", -1.36, 1.36, -1.36], ["Al", -2.72, 0.02, -2.73], ["Al", -2.72, -0.02, 2.73], ["Al", 2.73, 0.02, 2.72], ["Al", -2.72, -2.73, 0.02], ["Al", -2.72, 2.73, -0.01], ["Al", 0.01, 2.73, 2.72], ["Al", 2.73, -2.73, -0.02], ["Al", -0.01, 2.73, -2.72], ["Al", 2.73, -0.01, -2.73], ["Al", 0.02, -2.73, -2.73], ["Al", -0.02, -2.73, 2.73], ["Al", 2.73, 2.73, 0.01]]}}}, "notes": {"on all the methods": ["Charges from +2 to −4 were calculated, in a supercell of 48 atoms whose images lie 9.5 Å apart. There, at one mean-value k-point, away from Γ, VASP relaxed 53 defect structures with PBEsol, and then, with r²SCAN, the best at each charge that the defect held. A relaxation stops, often at its first step in the second functional, once it is predicted to gain under 4 meV more in the first or 8 meV in the second (16 after its first step), and that gain is counted. One that runs out of steps may have up to 50 meV left. The size correction (after Kumagai and Oba) uses a static permittivity of 10.0. Of the structures in PBEsol, 28 began from random distortions, at charges of +2, +1, 0, −1 and −2. Where PBEsol left other forms near the best there, the lowest few were relaxed in r²SCAN too. That stage found no clearly lower state that is counted.", "An electron that might trap itself beside it wasn't sought.", "Only the nearest neighbours are listed, so longer bonds may be left out.", "Every value leaves out spin–orbit coupling, which in r²SCAN narrows the host's gap by 0.02 eV (1%).", "The host was relaxed with its symmetry kept. On a coarser k-mesh that both codes took, VASP's gap with the supercell's PAW files differs from our DFT code's in HSE06 by +0.003 eV (+0.1%), and in DD-RSH-CAM by +0.009 eV (+0.4%).", "DD-RSH-CAM's share of exact exchange comes from the electronic permittivity in r²SCAN, and wasn't made self-consistent. Fitted to the screening in the random-phase approximation on r²SCAN's bands, its inverse range is 1.24 Å⁻¹.", "The search can still miss a lower structure. In 91 settled defects of a random sample, twelve further random starting structures at each charge that they held lowered the least energy at some Fermi level by over 0.1 eV in 11, in r²SCAN's first supercell. The median of those falls was 0.4 eV (17% of the gap), and the largest 1.9 eV. Counting unstable charges too, 27 of 424 states fell by over 0.1 eV. This record's values include no such further random structures.", "To scale any error here, 0.1 eV is 4.3% of this crystal's gap in HSE06. The tests and other runs of ours that the methods' notes cite mostly used earlier builds of the programs."], "on r²SCAN": ["Aligned by the mean electrostatic potential, HSE06's valence-band top lies 0.29 eV below r²SCAN's, and its conduction-band bottom 0.08 eV above r²SCAN's, whose gap is 1.94 eV with the supercell's settings. Unless it is said below, a deep level stays put while those edges move, so its depth changes by that edge's shift.", "With r²SCAN, VASP also relaxed the states that are stable or nearly so in a larger supercell, of 96 atoms whose images lie 13.4 Å apart, and corrected them likewise. That changed their energies by −0.28 eV at +2, −0.16 eV at +1, −0.06 eV at 0, −0.06 eV at −1 and −0.01 eV at −2. The results include those changes, while the structures and the relaxation that follows a capture are the first cell's. Any other charge takes the change of the nearest one that was repeated. Counting from the valence-band top, the first cell alone gave (+2/+1) at 0.15 eV; (+1/0) at 0.78 eV; (0/−1) at 1.30 eV; (−1/−2) at 2.29 eV. A still larger cell might move (+2/+1) and (+1/0) by up to as much again, either way.", "At a charge of 0, with two unpaired electrons and 68% of the atoms' spin on one Rh, it has 4 P at 2.33 Å, where Ga had 4 P at 2.37 Å. At a charge of −1, with three unpaired electrons and 71% of the atoms' spin on one Rh, it has 4 P at 2.36 Å, where Ga had 4 P at 2.37 Å. At a charge of +1, with one unpaired electron and 62% of the atoms' spin on one Rh, it has 4 P at 2.31 Å, where Ga had 4 P at 2.37 Å. At a charge of +2, it has 4 P at 2.29 Å, where Ga had 4 P at 2.37 Å.", "These energies put the crystal 3 meV per atom above its competing phases of other formulas, which is within the functional's error, so it is taken as level with them, which narrows the chemical potentials' range or fixes them.", "At a charge of −1 the defect can capture a hole from the valence-band top, which frees 1.30 eV. The atoms then move, by 1.6 amu^½ Å in mass-weighted distance, and give 0.20 eV to phonons, so the emission peaks at 1.10 eV. Of that relaxation, 0.05 eV is the correction for the cell's size, mostly for the ions' polarisation beyond it. The motion and its forces are only those within the cell. By the forces that set off that motion, the phonons' mean energy is 37 meV, and so the Huang–Rhys factor is 5.4. That makes the band 0.20 eV wide at half its height in the cold, and 0.26 eV at 300 K. The two states' parabolas cross 1.5 eV up, which is the classical barrier to capture without light. Any error in HSE06's gap passes into these energies. Stiff modes rule the phonons' mean energy, so the Huang–Rhys factor is a lower bound. This isn't the light of a transition within Rh's own d or f shells, which wasn't calculated. In our tests of an earlier version of this method in GaN, emission peaks were 0.15 to 0.9 eV too low, or 4 to 26% of its gap.", "Where Rh has a partly filled d or f shell, its levels are less sure, since r²SCAN misplaces such a shell. The spin isn't settled, since in the first supercell, with no unpaired electrons the charge of 0 lies only about 0.07 eV higher than with two. That near the valence-band top, and at so high a charge, (+2/+1) may not lie in the gap at all, given the error of the correction for the cell's size.", "With the Fermi level at the valence-band top, the formation energy is 12.89 eV at a charge of −4. By these runs that charge is never stable, and in a larger cell the defect may not keep it.", "The size correction reaches 1.5 eV in the first supercell, so the energy at a charge of −3 is less sure. The level (+2/+1) lies inside r²SCAN's own valence band, and would leave the gap if it moved with that edge to HSE06's.", "The chemical potentials rest on energies at 0 K in r²SCAN, by our DFT code, of the elements, the host and any competing phases, each relaxed within its symmetry and searched for lower magnetic states in small cells. Those phases were picked from lists of known and predicted crystals by earlier calculations and learned potentials' estimates, so one may have been missed. Unmeasured cells that seem to be only the host with a little of the guest weren't counted."], "on HSE06": ["Our DFT code then relaxed the perfect cell and nine of the defect's structures in HSE06, on the same lattice. The perfect cell's atoms hardly moved. The valence-band top and the gap of 2.31 eV are HSE06's by our DFT code for the crystal's own cell, whose atoms were relaxed likewise, but on a k-mesh and with its symmetry kept. That hardly changed the gap.", "At each structure's end our DFT code searched for a lower electronic state, with the net spin free. The atoms were held in that search, so it can miss a state that is lower only once they have moved. For the states that count it found none more than 0.03 eV lower.", "With r²SCAN, VASP also relaxed the states that are stable or nearly so in a larger supercell, of 96 atoms whose images lie 13.4 Å apart, and corrected them likewise. That changed their energies by −0.28 eV at +2, −0.16 eV at +1, −0.06 eV at 0, −0.06 eV at −1 and −0.01 eV at −2. HSE06 wasn't run in that cell, and its energies at those charges are given the same changes. A still larger cell might move a level by up to as much again, either way. Any other charge takes the change of the nearest one that was repeated.", "Counting from the valence-band top, the study from r²SCAN's energies, in the same gap, has (+2/+1) at 0.27 eV; (+1/0) at 0.88 eV; (0/−1) at 1.30 eV.", "At a charge of 0, with two unpaired electrons and 47% of the atoms' spin on one Rh, it has 4 P at 2.32 Å, where Ga had 4 P at 2.37 Å. At a charge of +1, with one unpaired electron and 41% of the atoms' spin on one Rh, it has 4 P at 2.29 Å, where Ga had 4 P at 2.37 Å. At a charge of −1, with three unpaired electrons and 51% of the atoms' spin on one Rh, it has 4 P at 2.36 Å, where Ga had 4 P at 2.37 Å. At a charge of +2, it has 4 P at 2.27 Å, where Ga had 4 P at 2.37 Å. At a charge of −2, with two unpaired electrons and 55% of the atoms' spin on one Rh, it has 4 P at 2.35 Å, where Ga had 4 P at 2.37 Å.", "The defect's own relaxation in HSE06 gained 0.01 eV at +2, 0.01 eV at +1, 0.00 eV at 0, 0.00 eV at −1, 0.00 eV at −2, 0.00 eV at −3 and 0.01 eV at −4.", "The atoms then move, by 1.8 amu^½ Å in mass-weighted distance, and give 0.22 eV to phonons, so the emission peaks at 0.96 eV. Of that relaxation, 0.05 eV is the correction for the cell's size, mostly for the ions' polarisation beyond it. The motion and its forces are only those within the cell. By the forces that set off that motion, the phonons' mean energy is 37 meV, and so the Huang–Rhys factor is 6.0. That makes the band 0.21 eV wide at half its height in the cold, and 0.27 eV at 300 K. The two states' parabolas cross 1.0 eV up, which is the classical barrier to capture without light. Any error in HSE06's gap passes into these energies. Stiff modes rule the phonons' mean energy, so the Huang–Rhys factor is a lower bound. This isn't the light of a transition within Rh's own d or f shells, which wasn't calculated. This hybrid's light, as it's calculated here, wasn't checked against measurement.", "Where Rh has a partly filled d or f shell, its levels are less sure, since its starting structures and spins come from semilocal functionals, and a hybrid too can misplace such a shell. That near the valence-band top, and at so high a charge, (+2/+1) may not lie in the gap at all, given the error of the correction for the cell's size. That near the conduction-band bottom, and at so high a charge, (−1/−2) may not lie in the gap at all, given the error of the correction for the cell's size."], "on DD-RSH-CAM": ["Our DFT code then relaxed the perfect cell and nine of the defect's structures in DD-RSH-CAM, on the same lattice. The perfect cell's atoms moved by up to 0.01 Å, which gained 0.01 eV, and the defect's structures were given the same moves beforehand. The valence-band top and the gap of 2.46 eV are DD-RSH-CAM's by our DFT code for the crystal's own cell, whose atoms were relaxed likewise, but on a k-mesh and with its symmetry kept. That widened the gap by 0.01 eV. DD-RSH-CAM's share of exact exchange falls from 100% at short range to 13% at long range, which is the inverse of the crystal's electronic permittivity, and is half way between at 0.4 Å.", "At each structure's end our DFT code searched for a lower electronic state, with the net spin free. The atoms were held in that search, so it can miss a state that is lower only once they have moved. For the states that count it found none more than 0.03 eV lower.", "With r²SCAN, VASP also relaxed the states that are stable or nearly so in a larger supercell, of 96 atoms whose images lie 13.4 Å apart, and corrected them likewise. That changed their energies by −0.28 eV at +2, −0.16 eV at +1, −0.06 eV at 0, −0.06 eV at −1 and −0.01 eV at −2. DD-RSH-CAM wasn't run in that cell, and its energies at those charges are given the same changes. A still larger cell might move a level by up to as much again, either way. Any other charge takes the change of the nearest one that was repeated.", "As the Fermi level rises through the gap, the defect's charge goes from +2 to +1, then 0, then −1, then −2. (+2/+1) lies 0.20 eV above the valence-band top and 2.27 eV below the conduction-band bottom. (+1/0) lies 0.80 eV above the valence-band top and 1.67 eV below the conduction-band bottom. (0/−1) lies 1.14 eV above the valence-band top and 1.32 eV below the conduction-band bottom. (−1/−2) lies 2.45 eV above the valence-band top and 0.01 eV below the conduction-band bottom.", "Counting from the valence-band top, the study from r²SCAN's energies, in HSE06's gap of 2.3 eV, has (+2/+1) at 0.27 eV; (+1/0) at 0.88 eV; (0/−1) at 1.30 eV. That puts (+2/+1) 2.04 eV, (+1/0) 1.42 eV and (0/−1) 1.01 eV below HSE06's conduction-band bottom.", "At a charge of 0, with two unpaired electrons and 54% of the atoms' spin on one Rh, it has 4 P at 2.32 Å, where Ga had 4 P at 2.38 Å. At a charge of +1, with one unpaired electron and 46% of the atoms' spin on one Rh, it has 4 P at 2.29 Å, where Ga had 4 P at 2.38 Å. At a charge of −1, with three unpaired electrons and 57% of the atoms' spin on one Rh, it has 4 P at 2.37 Å, where Ga had 4 P at 2.38 Å. At a charge of +2, it has 4 P at 2.26 Å, where Ga had 4 P at 2.38 Å. At a charge of −2, with two unpaired electrons and 63% of the atoms' spin on one Rh, it has 4 P at 2.35 to 2.38 Å, where Ga had 4 P at 2.38 Å.", "The defect's own relaxation in DD-RSH-CAM gained 0.03 eV at +2, 0.03 eV at +1, 0.01 eV at 0, 0.01 eV at −1, 0.01 eV at −2, 0.01 eV at −3 and 0.04 eV at −4.", "At a charge of 0 the defect can capture an electron from the conduction-band bottom, which frees 1.32 eV. Of that relaxation, 0.06 eV is the correction for the cell's size, mostly for the ions' polarisation beyond it. The motion and its forces are only those within the cell. By the forces that set off that motion, the phonons' mean energy is 37 meV, and so the Huang–Rhys factor is 7.5. That makes the band 0.24 eV wide at half its height in the cold, and 0.31 eV at 300 K. The two states' parabolas cross 0.97 eV up, which is the classical barrier to capture without light. Any error in DD-RSH-CAM's gap passes into these energies. Stiff modes rule the phonons' mean energy, so the Huang–Rhys factor is a lower bound. This isn't the light of a transition within Rh's own d or f shells, which wasn't calculated. This hybrid's light, as it's calculated here, wasn't checked against measurement.", "Where Rh has a partly filled d or f shell, its levels are less sure, since its starting structures and spins come from semilocal functionals, and a hybrid too can misplace such a shell. That near the valence-band top, and at so high a charge, (+2/+1) may not lie in the gap at all, given the error of the correction for the cell's size. That near the conduction-band bottom, and at so high a charge, (−1/−2) may not lie in the gap at all, given the error of the correction for the cell's size."]}, "run_times": ["HSE06 single point, with a search for lower states, in our DFT code, 2 runs (48 atoms): 78 to 277 s each on 8 vCPUs (AMD EPYC).", "HSE06 relaxation, with a search for lower states, in our DFT code, 11 runs (48 atoms): 37 to 570 s each on 8 vCPUs (AMD EPYC, Intel Xeon).", "HSE06 band edges of the host in our DFT code, 2 runs (8 atoms): 6 to 11 s each on 16 vCPUs (AMD EPYC, Intel Xeon).", "HSE06 relaxation of the host's own cell in our DFT code (8 atoms): 13 s on 8 vCPUs (AMD EPYC).", "DD-RSH-CAM single point, with a search for lower states, in our DFT code, 2 runs (48 atoms): 105 to 142 s each on 8 vCPUs (AMD EPYC).", "DD-RSH-CAM relaxation, with a search for lower states, in our DFT code, 10 runs (48 atoms): 64 to 1,259 s each on 8 vCPUs (AMD EPYC, Intel Xeon).", "DD-RSH-CAM band edges of the host in our DFT code, 2 runs (8 atoms): 10 to 30 s each on 16 vCPUs (AMD EPYC, Intel Xeon).", "DD-RSH-CAM relaxation of the host's own cell in our DFT code (8 atoms): 17 s on 8 vCPUs (AMD EPYC).", "HSE06 single point of a reference in our DFT code, 2 runs (1 to 4 atoms): 16 to 24 s each on 8 vCPUs (AMD EPYC).", "r²SCAN single point, with a search for lower states, in our DFT code, 5 runs (48 atoms): 29 to 117 s each on 8 vCPUs (AMD EPYC, Intel Xeon).", "r²SCAN single point of a reference in our DFT code, 2 runs (1 to 4 atoms): 4 to 5 s each on 8 vCPUs (AMD EPYC).", "G₀W₀ of the host in our DFT code (8 atoms): 7 s on 16 vCPUs (AMD EPYC).", "G₀W₀ of a doped supercell in our DFT code (48 atoms): 27 s on 16 vCPUs (AMD EPYC)."]}